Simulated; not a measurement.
{"formula": "Sr3InAlSn2", "space_group": "Imm2", "property": "orbital make-up of the electronic states", "method": {"name": "r²SCAN, with Löwdin's projections of the states", "program": "our DFT code", "known_error": "In our tests on 61 crystals, our DFT code and VASP agreed within 0.05 eV on a centre and 1 point on a share nine times in ten, but another choice of orbitals often changes a share by 10 to 60% of itself, and typically moves a centre by 0.1 eV, or by 0.3 for an early metal's d and 0.7 for a metal's p."}, "notes": ["Our DFT code projects the states on free atoms' orbitals, made orthogonal by Löwdin's method, and our own script averages over energy, so counts and shares are approximate.", "A shell's centre is the mean energy of the middle 80% of its filled states, over all its element's atoms, and its marks are the means around their 10% and 90% points. Its count includes its share of the bonds, so a formally empty shell has one too.", "Energies are from the Fermi level, and states are counted down to −17 eV. A shell may have gaps between its marks, so its centre is a mean and needn't be a level. Weight in a distant band can pull a mark far out, and the centre too.", "Densities of states are of both spins, and are converged to about 5%, except beside narrow peaks and in dips. Those at the Fermi level are averaged over about 0.1 eV, so beside a steep edge they take in its tail.", "The rest of the states lies in shells that aren't named, such as most elements' outer s, or in no orbital, as between the atoms. Most metals' empty p shells aren't projected on, so their neighbours' counts and shares take in part of that weight.", "The empty d shell of Sr is projected on for the shares, and not for the counts.", "The d shell of Sr is wide enough to take in part of the neighbours' states, so its weight at the Fermi level can be too high.", "These states are calculated without spin–orbit coupling, which would split In 5p and Sn 5p."], "values": {"filled_shells": {"In 5s": {"electrons_per_atom": 1.2, "centre_eV": -6.11, "lower_mark_eV": -8.5, "upper_mark_eV": -3.0}, "In 5p": {"electrons_per_atom": 2.6, "centre_eV": -2.39, "lower_mark_eV": -6.8, "upper_mark_eV": -0.6}, "Al 3p": {"electrons_per_atom": 2.6, "centre_eV": -2.57, "lower_mark_eV": -7.1, "upper_mark_eV": -0.6}, "Sn 5s": {"electrons_per_atom": 1.5, "centre_eV": -7.38, "lower_mark_eV": -8.5, "upper_mark_eV": -4.0}, "Sn 5p": {"electrons_per_atom": 3.7, "centre_eV": -1.93, "lower_mark_eV": -4.2, "upper_mark_eV": -0.8}}, "states_at_the_fermi_level_per_eV_per_atom": 0.28, "mean_states_per_eV_per_atom_in_ranges_from_the_fermi_level": {"−1.5 to 0 eV": 0.52, "−0.3 to 0 eV": 0.28, "0 to 0.3 eV": 0.26, "0 to 1.5 eV": 0.5}, "shares_at_the_fermi_level_percent": {"Sr 4d": 52, "Sn 5p": 16, "Al 3p": 12, "In 5p": 11, "In 5s": 2, "the rest": 7}, "states_at_the_fermi_level_per_eV_per_atom_of_its_element": {"Sr 4d": 0.34, "In 5s": 0.044, "In 5p": 0.22, "Al 3p": 0.22, "Sn 5s": 0.002, "Sn 5p": 0.16}}, "structure": {"cell": {"a": 4.552, "b": 5, "c": 20.284}, "sites": [["Sr", "2a", 0, 0, 0], ["Sr", "2a", 0, 0, 0.3661], ["Sr", "2b", 0, 0.5, 0.6813], ["In", "2b", 0, 0.5, 0.2448], ["Al", "2b", 0, 0.5, 0.1155], ["Sn", "2a", 0, 0, 0.5408], ["Sn", "2a", 0, 0, 0.8293]], "relaxed_in": "r²SCAN", "starting_structure": "a calculated one from the Open Quantum Materials Database"}, "ground_state": {"method": "r²SCAN", "program": "our DFT code", "energy_above_hull_meV_per_atom": 14, "magnetic_order": "none"}, "notes_on_the_results": {"notes": ["Within 1.5 eV of the Fermi level the density of states, per eV and atom and averaged over about 0.1 eV, is highest (0.86) at −1.05 eV. It stays above half of that from −2.68 to −0.73 eV, which reaches beyond those 1.5 eV. Within 1.5 eV of the Fermi level it is lowest (0.22) at −0.35 eV."]}, "run_times": {"this_property": ["Our DFT code, r²SCAN single point with density of states, 2 runs (7 atoms, 8×8×8 k-mesh, 15×15×15 k-mesh for the density of states): 59 to 80 s each on 16 vCPUs (AMD EPYC).", "Of these, the runs added for the analysis of the shells (methods run: r²SCAN) used 21 vCPU-minutes.", "Of these, the runs added for the analysis of the Fermi level (methods run: r²SCAN) used 16 vCPU-minutes.", "A calculation may also rest on runs that weren't added for it."]}}